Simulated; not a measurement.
{"kind": "a ferroelectric domain wall in a random alloy", "material": "Zr₀.₈₇₅Ce₀.₁₂₅O₂", "phase": "the polar orthorhombic phase (Pca2₁), with its long axis a, its polar and spacer layers of oxygen stacked along b, and its polar axis c. Its non-polar parent is taken as the cubic fluorite", "condition": "on its own relaxed lattice", "wall": "180° wall on (010), with the tetragonal pattern reversed and the polar layers in register, which is locally Pbca", "domains": "B is A under the operation (a,b,−c) about a cation's site of the cubic fluorite. The tetragonal pattern is the oxygen columns' alternating shift along a.", "route": "As the wall moves, the threefold oxygens pass through the cations' plane, into the next tetrahedron along c. A layer that is half switched shears towards the monoclinic phase, and isn't counted as a form of this wall.", "method": "Plane-wave PAW DFT at 0 K, with no applied field and no zero-point energy, in the DFT code, whose builds are named with the runs below. The main method is r²SCAN+rVV10, on whose forces the structures were relaxed. The periodic cell has 168 sites and two walls, and is 36 Å long. It holds one random arrangement (number 1), with the guests spread evenly over the planes, and its lattice is the single domain's, relaxed in the host's shape. The wall's energy is the mean of four walls, from two cells in which the domains have changed places, so that the alloy's local preference for either domain cancels. One wall was then put at four places, 5.1 Å apart, which climbing elastic bands join. The learned potential PET-MAD proposed starts and steps. It relaxed 6 shaken copies of each single domain, 11 of each place of the wall and several starting paths for each band, and DFT tried the lowest. A copy of a single domain in which a row had reversed wasn't counted, though in a rich alloy one can be lower. The values in r²SCAN, PBEsol, LDA and HSE06 are single points on the main method's structures, stretched as each one's lattice of the pure host is, which tend to agree better than separate relaxations would. In a rich alloy the pure host's stretch leaves the other methods under stress. The DFT code's energies are on a shifted 2×2×1 k-mesh, at a cutoff of 540 eV (510 in HSE06). Its search for lower electronic states was on for each of those points, which were closed shells, without spin.", "numerical_checks": "One arrangement in a small cell is only a sample. Along one series of AlScN the wall's energy strayed from a smooth trend by up to about 20%. Barriers hold only for the cell that is named, since in AlN eight lone defects' effects on one changed by 100% of their mean size, on average, in a cell of twice the area.", "series": ["The 180° wall on (010), with the tetragonal pattern reversed and the polar layers in register, which is locally Pbca, moving so that the threefold oxygens pass through the cations' plane, into the next tetrahedron along c, in ZrO₂ alloyed with Ce, in arrangement 1, changing the share of its Zr that is replaced", "The 180° wall on (010), with the tetragonal pattern reversed and the polar layers in register, which is locally Pbca, moving so that the threefold oxygens pass through the cations' plane, into the next tetrahedron along c, in ZrO₂ with about 12% of its Zr replaced, in arrangement 1, changing the guests"], "lab_check": "No measured wall energy, barrier or binding energy was found for HfO₂ or ZrO₂, so these values are unchecked. Of the first twelve 180° walls calculated in Hf₀.₅Zr₀.₅O₂, the main method's lowest is the one that is locally Pbca, which is the one that has been imaged (PMC8814215). That is a weak test, since earlier calculations agree. A preprint's line scans find more La at two of HfO₂'s walls than in the domains (arXiv:2603.15041), and our mark, set beforehand, was that La paired with a vacancy binds by over 0.05 eV at more than half of the walls. It does so at four of the six that were calculated, one of them by only 0.07 eV, and the other two give no binding, since the vacancy hops. That too is weak, as it tests only a sign, and our rule for telling a hop was settled after those runs.", "wall_energy_mJ_per_m2": {"r²SCAN+rVV10": -24, "r²SCAN": -12, "PBEsol": -17, "LDA": -26, "HSE06": 0}, "mean_barrier_of_the_three_steps_in_both_directions_mJ_per_m2": {"r²SCAN+rVV10": 236, "r²SCAN": 244, "PBEsol": 235, "LDA": 254, "HSE06": 268}, "agreement": "The methods include one that is about zero for the wall's energy, and span 100% of the largest value. The methods agree on the sign of the mean barrier to one step of the wall, and span 12% of the largest value.", "frame": "The wall lies in the xy plane, with the domain A above it and B below, and a step moves it upwards, so that B grows. From the non-polar parent, A's cations are shifted against its anions towards +x, and B's towards −x, and at a 90° wall both towards +z as well. A row is a line of atoms along x.", "steps": [{"band": 1, "cations_beside_the_oxygens_that_move": {"Zr": 7, "Ce": 1}, "barrier_upwards_and_downwards_eV": {"r²SCAN+rVV10": [0.773, 0.875], "r²SCAN": [0.813, 0.902], "PBEsol": [0.772, 0.87], "LDA": [0.82, 0.926], "HSE06": [0.898, 0.974]}}, {"band": 2, "cations_beside_the_oxygens_that_move": {"Zr": 7, "Ce": 1}, "barrier_upwards_and_downwards_eV": {"r²SCAN+rVV10": [0.781, 0.735], "r²SCAN": [0.809, 0.771], "PBEsol": [0.771, 0.731], "LDA": [0.821, 0.776], "HSE06": [0.881, 0.855]}}, {"band": 3, "cations_beside_the_oxygens_that_move": {"Zr": 7, "Ce": 1}, "barrier_upwards_and_downwards_eV": {"r²SCAN+rVV10": [0.839, 0.816], "r²SCAN": [0.868, 0.844], "PBEsol": [0.826, 0.802], "LDA": [0.881, 0.856], "HSE06": [0.939, 0.918]}}], "in_r²SCAN+rVV10": {"lattice_Å": {"a": 5.305, "b": 5.114, "c": 5.139}, "shift_between_the_domains_as_a_share_of_the_pure_host's": 1.078, "wall's_area_in_the_cell_Å2": 54.5, "pure_host's_wall_energy_mJ_per_m2": -23, "bonds_and_charges": {"about": "An ion's neighbours are the counter-ions within 1.27 times the mean of its three shortest bonds.", "in_a_single_domain": {"O": {"least_and_most_Bader_charge": [-1.36, -1.26]}, "Zr": {"ions_by_number_of_neighbours": {"7": 49}, "shortest_mean_longest_bond_Å": [2.009, 2.166, 2.33], "least_and_most_Bader_charge": [2.68, 2.7]}, "Ce": {"ions_by_number_of_neighbours": {"7": 7}, "shortest_mean_longest_bond_Å": [2.114, 2.287, 2.412], "least_and_most_Bader_charge": [2.41, 2.42]}}, "within_2.9_Å_of_the_walls": {"O": {"least_and_most_Bader_charge": [-1.36, -1.28]}, "Zr": {"ions_by_number_of_neighbours": {"7": 16}, "shortest_mean_longest_bond_Å": [2.001, 2.163, 2.308], "least_and_most_Bader_charge": [2.68, 2.69]}}}, "about_the_shift_between_the_domains": "It's the oxygens' travel on this route, which grows as the polar distortion weakens."}, "gap_on_the_k-mesh,_which_misses_Γ,_in_a_single_domain_and_with_the_walls_eV": {"r²SCAN+rVV10": [2.33, 2.31], "HSE06": [3.92, 3.89]}, "structure_in_r²SCAN+rVV10": {"about": "The atoms within 2.9 Å of the plane where the domains were joined, in Å.", "cell": [[5.139, 5.305, 0.0], [-5.139, 5.305, 0.0], [-0.044, -0.012, 35.721]], "atoms": ["O -0.615 1.957 -2.147", "O -3.242 6.010 -2.014", "O -0.439 4.544 -2.878", "O -0.697 7.162 -2.236", "O -3.160 0.664 -2.129", "O -3.213 3.287 -2.831", "Zr 0.032 0.187 -1.166", "Zr 2.623 2.494 -1.133", "Zr 0.089 5.491 -1.147", "Zr -2.497 2.454 -1.159", "O 1.335 1.409 0.296", "O -1.216 6.578 0.206", "O 1.314 3.934 -0.198", "O 3.894 4.032 -0.258", "O 1.342 6.678 0.217", "O -1.234 1.255 0.237", "O -3.819 3.914 -0.203", "O -1.248 4.043 -0.224", "Zr -0.010 2.842 1.161", "Zr -2.554 5.120 1.142", "Zr 0.062 8.145 1.163", "Zr 2.599 5.128 1.156", "O -1.850 5.931 2.869", "O 0.761 4.531 2.225", "O 3.347 3.365 2.049", "O -4.426 4.605 2.180", "O -1.917 3.309 2.124"]}, "run_times": ["r²SCAN+rVV10 relaxation of the unit cell, with starts or steps proposed by the learned potential PET-MAD, and its Berry phases (12 atoms): 42 s on 8 vCPUs (AMD EPYC).", "r²SCAN+rVV10 relaxations and elastic bands of a clean wall in the DFT code, with starts or steps proposed by the learned potential PET-MAD and a rough term for long-range fields (84 atoms): 971 s on 16 vCPUs (AMD EPYC).", "r²SCAN+rVV10 single points, with a search for lower electronic states, 2 runs (84 to 168 atoms): 196 to 4,265 s each on 16 vCPUs (AMD EPYC, Intel Xeon).", "r²SCAN+rVV10 relaxations of the alloy's two single domains, in the DFT code, with starts or steps proposed by the learned potential PET-MAD (168 atoms): 1,292 s on 16 vCPUs (Intel Xeon).", "r²SCAN+rVV10 relaxations of the alloy with the wall at one place, in the DFT code, with starts or steps proposed by the learned potential PET-MAD, 5 runs (168 atoms): 164 to 292 s each on 16 vCPUs (AMD EPYC, Intel Xeon).", "r²SCAN+rVV10 elastic bands of one step of the wall, in the DFT code, with starts or steps proposed by the learned potential PET-MAD, 3 runs (168 atoms): 1,104 to 1,722 s each on 16 vCPUs (AMD EPYC, Intel Xeon).", "r²SCAN relaxation of the unit cell, with starts or steps proposed by the learned potential PET-MAD, and its Berry phases (12 atoms): 49 s on 8 vCPUs (AMD EPYC).", "r²SCAN single points, with a search for lower electronic states (168 atoms): 2,462 s on 16 vCPUs (Intel Xeon).", "PBEsol relaxation of the unit cell, with starts or steps proposed by the learned potential PET-MAD, and its Berry phases (12 atoms): 51 s on 8 vCPUs (AMD EPYC).", "PBEsol single points, with a search for lower electronic states (168 atoms): 1,257 s on 16 vCPUs (Intel Xeon).", "LDA relaxation of the unit cell, with starts or steps proposed by the learned potential PET-MAD, and its Berry phases (12 atoms): 42 s on 8 vCPUs (AMD EPYC).", "LDA single points, with a search for lower electronic states (168 atoms): 1,283 s on 16 vCPUs (Intel Xeon).", "HSE06 relaxation of the unit cell, with starts or steps proposed by the learned potential PET-MAD (12 atoms): 51 s on 8 vCPUs (AMD EPYC).", "HSE06 single points, with a search for lower electronic states (168 atoms): 11,305 s on 16 vCPUs (AMD EPYC)."]}